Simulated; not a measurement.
{"formula": "Zn3BeS4", "space_group": "I-42m", "property": "point defect", "of": {"defect": "Al on Zn's site", "site": ["Zn", "4d", 0, 0.5, 0.25]}, "method": {"name": "HSE06 supercell at one k-point, with the atoms held where r²SCAN left them after a search in PBEsol, and corrected for its size", "program": "VASP 6.6.1, with our DFT code for the band gap and the permittivities, and pydefect 0.10.1 for the correction", "known_error": "Twenty donors' levels were 0.13 eV from measured ones on average, but the eight deeper than 0.1 eV were 0.3 off and the worst 1.2."}, "notes": ["Only the nearest neighbours are listed, so longer bonds may be left out.", "The remaining notes are on the crystal's structure and ground state.", "The gap in r²SCAN is typically 20 to 30% too narrow, by our tests."], "caution": "Some of these results are doubtful; see the notes after them.", "structure": {"cell": {"a": 5.262, "c": 10.485}, "sites": [["Zn", "2a", 0, 0, 0], ["Zn", "4d", 0, 0.5, 0.25], ["Be", "2b", 0, 0, 0.5], ["S", "8i", 0.2329, 0.2329, 0.382]], "relaxed_in": "r²SCAN", "starting_structure": "a calculated one from the Alexandria database"}, "values": {"host_band_gap_eV": 4.0, "stable_charges": null, "transition_levels": [{"charges": "+1/-1", "above_valence_band_eV": null, "below_conduction_band_eV": null}]}, "ground_state": {"method": "r²SCAN", "program": "our DFT code", "energy_above_hull_meV_per_atom": 12, "magnetic_order": "none"}, "notes_on_the_results": {"notes": ["Charges from +1 to −3 were calculated, in a supercell of 48 atoms whose images lie 9.8 Å apart. There, at one mean-value k-point, away from Γ, VASP relaxed 16 defect structures with PBEsol, and then, with r²SCAN, the best at each charge that the defect held. A relaxation stops, often at its first step in the second functional, once it is predicted to gain under 4 meV more in the first or 8 meV in the second, and that gain is counted. One that runs out of steps may have up to 50 meV left. The size correction (after Kumagai and Oba) uses a static permittivity of 8.2 to 8.3 by axis. Of two sites it is on the one that is lowest at a charge of +1, by 0.08 eV in PBEsol. Its other charges were started only there, and on another site its levels may differ.", "VASP then ran HSE06 on two of the defect's structures and on the perfect cell, with the atoms held. Those are the states that were stable in r²SCAN or might become so, and the hybrid hasn't tested any other charge. The valence-band top is the perfect cell's highest level, moved by r²SCAN's step from its k-point to the true top, and the gap of 4.0 eV is HSE06's by our DFT code.", "As the Fermi level rises through the gap, the defect's charge seems to go from +1 to −1. (+1/−1) isn't settled: at a charge of 0, the search for a trapped electron found only one that has at most a quarter of its orbital on any one atom, and whose depth this method can't give. Whatever that state's energy, the charges +1 and −1 cross 3.62 eV above the valence-band top and 0.38 eV below the conduction-band bottom, so the donor level is at least that deep. The charge of −1 may not be stable at all, since the state at a charge of 0 may lie lower.", "Counting from the valence-band top, the study from r²SCAN's energies, in the same gap, has (+1/−1) unsettled at 3.57 eV.", "At a charge of +1, it has 4 S at 2.26 Å, where Zn had 4 S at 2.32 Å. At a charge of −1, it has 4 S at 2.30 to 2.57 Å and 2 Zn at 2.65 Å, where Zn had 4 S at 2.32 Å, and lies 0.6 Å off the site, and 2 Zn atoms have moved 0.7 Å towards the defect's site.", "At a charge of −3 at least one starting structure didn't settle, or rearranged the whole cell, and is left out.", "HSE06 often makes so wide a gap too narrow, by a few tenths of an eV or, in the widest, by over 2 eV, so levels may lie further from one edge or both than is given, and one just inside the true gap may be missed."]}, "run_times": {"this_property": ["Our DFT code, r²SCAN single point (8 atoms, 75 k-points): 5 s on 4 vCPUs (AMD EPYC).", "Our DFT code, HSE06 single point with band energies (8 atoms, 32 k-points, bands at 1 k-point): 16 s on 16 vCPUs (AMD EPYC).", "Our DFT code, r²SCAN single point with band energies (8 atoms, 147 k-points, bands at 4 k-points): 6 s on 4 vCPUs (AMD EPYC).", "Our DFT code, r²SCAN DFPT Γ-point phonons, permittivity and Born charges with their ground state (8 atoms, 75 k-points, further k-points of its own for the field's response): 39 s on 4 vCPUs (AMD EPYC).", "pydefect, finite-size charge corrections, 24 runs: 1 to 4 s each on 4 vCPUs (AMD EPYC), summing to 66 s.", "Its runs, timed or not, include those on the perfect crystal, and the semilocal search for the defect's structures."]}}